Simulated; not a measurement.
{"formula": "LiAcMgSe3", "space_group": "P2_1/m", "property": "spin–orbit splittings at the band edges", "method": {"name": "r²SCAN with spin–orbit coupling", "program": "dft", "known_error": "In our tests on 11 semiconductors with no atom heavier than tellurium, r²SCAN's split-off energies were typically 5% under the measured ones (in Carrier and Wei, arXiv:cond-mat/0403409), while its gaps are usually too narrow, and its spin splittings have had only one test against measurement (Sakano et al., arXiv:1205.3005)."}, "notes": ["The bands, and so the gap, were made self-consistent with spin–orbit coupling, with no atom moved.", "The crystal has an inversion, which with time reversal keeps every level twofold, so no band's spins are split.", "Coordinates of k are in the reciprocal axes of the conventional cell.", "The remaining notes are on the crystal's structure and ground state.", "The gap in r²SCAN is typically 20 to 30% too narrow, by our tests."], "caution": "Some of these results are doubtful; see the notes after them.", "structure": {"cell": {"a": 8.161, "b": 4.162, "c": 8.996, "beta": 105.68}, "sites": [["Li", "2e", 0.0984, 0.25, 0.0972], ["Mg", "2e", 0.6676, 0.25, 0.6515], ["Ac", "2e", 0.2043, 0.25, 0.7429], ["Se", "2e", 0.1014, 0.25, 0.3703], ["Se", "2e", 0.5546, 0.25, 0.3432], ["Se", "2e", 0.7715, 0.25, 0.9789]], "relaxed_in": "r²SCAN", "starting_structure": "a calculated one from the Alexandria database"}, "values": {"r²SCAN_gap_without_the_coupling_eV": 2.1, "r²SCAN_gap_with_the_coupling_eV": 2.03, "valence_top_at": "Γ", "conduction_bottom_at": "near k = (0.03, 0, 0.22)", "valence_spin_splitting_meV": 0, "valence_spin_splitting_coefficient_α_eV_Å": 0, "conduction_spin_splitting_meV": 0, "conduction_spin_splitting_coefficient_α_eV_Å": 0}, "ground_state": {"method": "r²SCAN", "program": "dft", "energy_above_hull_meV_per_atom": 47, "magnetic_order": "none"}, "notes_on_the_results": {"notes": ["Without the coupling, the valence edge at Γ has three levels within 344 meV. With it, the second pair of levels there lies 219 meV lower than the first, and the third 638 meV lower. The closest fit to one threefold level has a split-off energy of 473 meV. That doesn't count as a value, since levels so far apart may be unrelated, and fit by chance.", "Without the coupling, the conduction edge isn't a threefold level that lies clear of the other bands, so it gets no split-off energy."]}, "run_times": {"this_property": ["r²SCAN+SOC single point with band energies (12 atoms, 36 k-points, with a search for the band edges over many further k-points): 12 min on 16 vCPUs (Intel Xeon)."]}}